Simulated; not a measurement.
{"step": "CH3CHNCH3* → CH3CNCH3* + H*", "face": "Cu(111)", "about": "Part of a network of reactions for the thermal atomic layer deposition of Cu on itself. The slab was cut from the crystal at rev-vdW-DF2's lattice (a = 3.608 Å), and is 6.2 Å thick, with its lowest 50% of atoms held. In rev-vdW-DF2's tests of this slab with Cl, CO and an adatom, a finer k-mesh than the energies' moved an energy of adsorption by up to 0.02 eV (1.4%), a wider cell (where the site was the same) by 0.03 eV (2.2%), and more held layers by 0.04 eV (3.0%), where the percentages are of those energies' mean size.", "method": "Plane-wave PAW DFT in our DFT code. rev-vdW-DF2 made the structures and vibrations, from starts that learned potentials proposed, and r²SCAN+rVV10, optB88-vdW and RPBE are single points on those structures. optB88-vdW is close kin to rev-vdW-DF2, so their agreement shows little, and RPBE has no dispersion, so it binds large fragments too weakly. A star marks what is adsorbed. Each fragment is alone in its cell on a clean face, where a film that grows is crowded and rough. Energies are electronic, with no zero-point energy unless they say so. The slab is Cu64, with its lowest 32 atoms held, in a cell of 0.90 nm² by 25 Å, with a dipole correction. Its k-mesh is 2×2 shifted for structures and 4×4 shifted for energies, which are extrapolated from a Gaussian smearing of 0.2 eV. Each energy had a search for lower electronic states. rev-vdW-DF2's also tested for a magnet, and the other methods have spin only where it found one. Wavenumbers are with the slab held still, so by the reduced mass the stretch of a bond to one of its atoms is too low, by up to about half where that atom is much the lighter. Reactants and products are each at their lowest found, and apart, from runs that aren't among those timed here. Free molecules and solids were relaxed in rev-vdW-DF2 too, in cells and meshes of their own, and each method has one cutoff for them and the slab. Atoms count as bonded within 1.22 times the sum of their covalent radii plus 0.1 Å, and hollows of different stacking aren't told apart.", "search": "The learned potential PET-MAD began 18 scans and 40 guesses with the bonds half made, and refined the lowest, which it also tried at 24 other places. Another learned potential climbed from 32 copies of the lowest tops. DFT tried 3 of the lowest paths, and a lower one may exist. Moves between sites and conformers are taken to be faster than the step. One calculator jumped between all these structures, which is the likely cause of any warning on its trajectory's energy.", "known_errors": ["Against 15 barriers of small molecules on Ru, Rh, Ir and NiAl, derived from measurements (three are those of functionals that match molecular beams, one of them RPBE), the mean absolute error was 0.41 eV (46% of the mean size) in rev-vdW-DF2, 0.50 (55%) in r²SCAN+rVV10, 0.35 (39%) in optB88-vdW and 0.16 (18%) in RPBE. On average rev-vdW-DF2 put the 7 from the gas 0.56 eV (77%) too low, the 5 splittings on the surface 0.29 eV (31%) too low and the 3 recombinations 0.28 eV (22%) too high. In rev-vdW-DF2, 29 differences between them of over 0.2 eV (0.87 on average) were 58% off, and 86% had the right sign. So rev-vdW-DF2 missed our pass mark (0.2 eV and 25%, with differences under 50% off and 85% right in sign). RPBE met it. Trends between faces are barely tested. No measured case had a halogen, a precursor or a large ligand, or was on Mo or a silicide.", "A random 162 steps were searched again on PET-MAD alone, about three times as hard and from another seed. In rev-vdW-DF2 its top was over 0.1 eV lower (about 14% of a typical barrier) in 24, and that much higher in 11. Only 10 of the lower ones were converged saddles that lead to the products, and those were at most 0.5 eV lower.", "As a test of the program alone, VASP made r²SCAN+rVV10 single points on the same structures for 1099 steps of smaller fragments without spin. Its barriers differed from our DFT code's by a mean 0.004 eV (0.6% of their mean size), and by at most 0.03."], "outcome": "The top is a saddle that was converged on DFT's forces, with a negative curvature along its mode. DFT relaxations from its two sides gave the structures before and after it. Those could stop at 0.05 eV/Å, so either may be a shelf and no true minimum.", "top_above_the_reactants_eV": {"rev-vdW-DF2": 0.98, "r²SCAN+rVV10": 0.91, "optB88-vdW": 1.09, "RPBE": 1.16, "range": "0.25 eV, 24% of their mean size (0.18 eV without RPBE)"}, "top_above_the_free_molecule_eV": {"rev-vdW-DF2": 0.26, "r²SCAN+rVV10": -0.05, "optB88-vdW": 0.29, "RPBE": 1.35, "range": "1.40 eV, 287% of their mean size (0.34 eV without RPBE)", "signs": "differ"}, "reaction_energy_eV": {"rev-vdW-DF2": 0.34, "r²SCAN+rVV10": 0.14, "optB88-vdW": 0.42, "RPBE": 0.54, "range": "0.40 eV, 111% of their mean size (0.28 eV without RPBE)", "signs": "agree"}, "rates": {"about": "By transition-state theory, at kT/h over the highest in free energy of the top and the two sides, with no tunnelling, diffusion or count of equivalent paths. Where two fragments meet, a constant is per site, and is to be multiplied by both coverages. The adsorbate's atoms vibrate harmonically on a rigid slab, with imaginary modes and those under 50 cm⁻¹ raised to that, which understates the entropy of what is loosely bound.", "°C": [200, 300, 400], "forward": {"rev-vdW-DF2_zero_point_change_to_the_top_eV": -0.18, "rev-vdW-DF2_prefactor_over_the_top_at_300_°C_per_s": "3.7e+12", "log10_rate_constant_per_s": {"rev-vdW-DF2": [4.0, 5.5, 6.6], "r²SCAN+rVV10": [4.8, 6.2, 7.2], "optB88-vdW": [2.8, 4.6, 5.8], "RPBE": [2.1, 4.0, 5.3], "range": [2.7, 2.2, 1.9], "range_without_RPBE": [2.0, 1.6, 1.4]}}, "backward": {"rev-vdW-DF2_zero_point_change_to_the_top_eV": -0.04, "rev-vdW-DF2_prefactor_over_the_top_at_300_°C_per_s": "8.8e+12", "log10_rate_constant_per_s": {"rev-vdW-DF2": [6.4, 7.6, 8.4], "r²SCAN+rVV10": [5.2, 6.6, 7.6], "optB88-vdW": [6.2, 7.4, 8.3], "RPBE": [6.7, 7.8, 8.6], "range": [1.5, 1.2, 1.0], "range_without_RPBE": [1.2, 1.0, 0.8]}}, "from_the_gas": {"about": "Of an ideal gas that is trapped at every collision, and then either leaves or takes this step, on 15 sites a nm².", "collisions_per_site_and_s_at_10_Pa": [11000.0, 9700.0, 9000.0], "log10_chance_per_collision": {"rev-vdW-DF2": [-5.4, -5.0, -4.7], "r²SCAN+rVV10": [-2.1, -2.3, -2.4], "optB88-vdW": [-5.8, -5.3, -4.9], "RPBE": [-17.1, -14.6, -12.9], "range": [15.0, 12.3, 10.5], "range_without_RPBE": [3.7, 3.0, 2.5]}}}, "in_rev-vdW-DF2": {"apart": {"CH3CHNCH3*": "N to 1 Cu", "CH3CNCH3*": "C to 2 Cu; N to 1 Cu", "H*": "H to 3 Cu"}, "along_the_path": {"before": {"eV_against_the_top_on_the_structures_mesh": -0.96, "parting_C5–H6_Å": 1.1, "bonded": "N to 1 Cu"}, "top": {"eV_against_the_top_on_the_structures_mesh": 0.0, "parting_C5–H6_Å": 1.59, "bonded": "C to 1 Cu; H to 1 Cu; N to 1 Cu"}, "after": {"eV_against_the_top_on_the_structures_mesh": -0.62, "parting_C5–H6_Å": 2.94, "bonded": "C to 2 Cu; H to 3 Cu; N to 1 Cu"}}, "at_the_top": {"bonds_to_the_slab_Å": {"C5–Cu(s)": [2.02], "H6–Cu(s)": [1.66], "N7–Cu(s)": [2.0]}, "own_bonds_Å": {"C1–C5": 1.5, "C5–N7": 1.3, "N7–C8": 1.46}, "bader_charge_e": -0.28, "bader_charges_e": {"C1": 0.02, "C5": 0.46, "N7": -1.14, "C8": 0.32}, "work_function_eV": {"clean": 5.02, "with_it": 3.89}, "d_band_centre_of_the_bonded_atoms_when_clean_eV": -2.44, "largest_move_of_a_slab_atom_Å": 0.12, "wavenumbers_cm-1": "965i 42 62 82 116 129 206 214 241 320 458 627 722 878 942 1019 1047 1069 1118 1223 1329 1367 1403 1414 1423 1439 1528 2917 2918 2977 2982 3019 3028", "structure_Å": "C1 0.00 0.00 3.15; H2 0.95 0.45 3.48; H3 -0.42 -0.57 4.00; H4 -0.69 0.81 2.90; C5 0.24 -0.88 1.96; H6 -1.09 -1.05 1.10; N7 0.91 -1.99 1.97; C8 1.59 -2.50 3.15; H9 1.05 -2.25 4.08; H10 2.61 -2.08 3.21; H11 1.68 -3.59 3.06; Cu(s) -0.07 -0.24 0.07; Cu(s) 1.22 -2.61 0.10"}}, "notes": ["In RPBE the reactant lies above the free molecule at this structure, so that method's rates here mean little.", "No barrier was sought between the gas and its adsorbed state."], "run_times": ["a search for a fragment's poses with the learned potential PET-MAD (75 atoms): 1,024 s on 16 vCPUs (Intel Xeon).", "a search for a step's saddles with the learned potential PET-MAD (75 atoms): 462 s on 16 vCPUs (Intel Xeon).", "rev-vdW-DF2 search for a saddle and its ends in our DFT code, with the learned potential PET-MAD choosing the steps, 2 runs (75 atoms): 821 to 1,357 s each on 16 vCPUs (AMD EPYC, Intel Xeon).", "rev-vdW-DF2 relaxation of a slab in our DFT code (64 atoms): 33 s on 16 vCPUs (AMD EPYC).", "rev-vdW-DF2 single point on a slab in our DFT code, with a search for lower electronic states, 3 runs (64 to 75 atoms): 22 to 407 s each on 16 vCPUs (AMD EPYC).", "r²SCAN+rVV10 single point on a slab in our DFT code, with a search for lower electronic states, 2 runs (64 to 75 atoms): 210 to 495 s each on 16 vCPUs (AMD EPYC).", "optB88-vdW single point on a slab in our DFT code, with a search for lower electronic states, 2 runs (64 to 75 atoms): 73 to 148 s each on 16 vCPUs (Intel Xeon).", "RPBE single point on a slab in our DFT code, with a search for lower electronic states, 2 runs (64 to 75 atoms): 50 to 123 s each on 16 vCPUs (AMD EPYC, Intel Xeon).", "searches for saddles and their ends with a learned potential, and not DFT (75 atoms): 34 s on one shared H100.", "rev-vdW-DF2 force constants of an adsorbate by finite differences in our DFT code, 2 runs (75 atoms): 711 to 1,520 s each on 16 vCPUs (AMD EPYC, Intel Xeon)."]}